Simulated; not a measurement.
{"formula": "HfTi3O8", "space_group": "P-1", "property": "pair of antisites", "of": {"defect": "Hf and Ti on each other's sites", "charge": 0}, "method": {"name": "r²SCAN supercell, relaxed in a fixed cell", "program": "dft", "known_error": "It wasn't checked against measurement; in seven tests a larger cell changed it by up to 0.34 eV, and may change it by more where the two atoms aren't neighbours or leave their sites."}, "notes": ["Two nearby atoms of unlike elements, from among Hf and Ti, were exchanged in a supercell of 96 atoms that repeats every 10.3 Å, and all atoms were relaxed in the fixed cell.", "Only the neutral defect was calculated, though in a crystal with a gap a charged one may cost less.", "An element's sites are numbered in the order in which the structure lists them.", "The values leave out spin–orbit coupling.", "The remaining notes are on the crystal's structure and ground state.", "The gap in r²SCAN is typically 20 to 30% too narrow, by our tests."], "structure": {"cell": {"a": 4.891, "b": 5.16, "c": 9.853, "alpha": 91.16, "beta": 90.99, "gamma": 99.23}, "sites": [["Hf", "2i", 0.2148, 0.2923, 0.228], ["Ti", "2i", 0.2172, 0.2761, 0.7245], ["Ti", "2i", 0.2349, 0.7904, 0.5234], ["Ti", "2i", 0.2372, 0.7901, 0.0265], ["O", "2i", 0.0377, 0.0412, 0.3764], ["O", "2i", 0.0461, 0.0427, 0.8702], ["O", "2i", 0.0598, 0.5562, 0.3781], ["O", "2i", 0.0687, 0.5327, 0.881], ["O", "2i", 0.4231, 0.6312, 0.6524], ["O", "2i", 0.4411, 0.1368, 0.5934], ["O", "2i", 0.4409, 0.6567, 0.1605], ["O", "2i", 0.4441, 0.1448, 0.0863]], "relaxed_in": "r²SCAN", "starting_structure": "an ordered model of a disordered alloy, made by putting other elements into a structure from the Materials Project or the Crystallography Open Database and relaxing it with the learned potential PET-OMat"}, "values": {"energy_to_exchange_two_nearby_atoms_eV": -0.15}, "ground_state": {"method": "r²SCAN", "program": "dft", "energy_above_hull_meV_per_atom": 50, "magnetic_order": "none"}, "notes_on_the_results": {"notes": ["The cheapest pair is Hf–Ti1 (3.34 Å), whose exchange takes −0.15 eV. Since that is below zero, the crystal is lower with some atoms exchanged than in this order.", "The mean distance to the atoms that were nearest to each site goes from 2.11 to 2.04 Å with Ti on Hf's site (7 O, which end at 1.85 to 2.27 Å) and from 2.01 to 2.10 Å with Hf on Ti1's site (6 O).", "The crystal's gap in r²SCAN is 2.87 eV, and the swap leaves no level deep in it, and no free electrons or holes.", "A learned potential (PET-OMat) gave DFT its first guesses, and found no other low minimum by pushing the atoms around this pair, leaving aside any in which it goes back. Also relaxed: Hf–Ti1 (3.29 Å), 0.01 eV higher; Hf–Ti1 (3.37 Å), 0.02 eV higher; Hf–Ti3 (3.29 Å), 0.12 eV higher; Hf–Ti3 (3.25 Å), 0.18 eV higher; Hf–Ti3 (3.27 Å), 0.19 eV higher; Hf–Ti2 (3.69 Å), 0.26 eV higher; Hf–Ti2 (3.31 Å), 0.27 eV higher."]}, "run_times": {"this_property": ["The learned potential PET-OMat, relaxations of a supercell with an antisite pair (96 atoms, 8 defect positions): 58 s on 16 vCPUs (AMD EPYC).", "r²SCAN relaxation in a fixed cell, 9 runs (96 atoms, 8 k-points): from 44 s to 57 s (both of those: 5 steps) on 16 vCPUs (AMD EPYC), summing to 7.4 min.", "r²SCAN single point, 21 runs: from 10 s (24 atoms, 108 k-points) to 1.8 min (96 atoms, 3×3×3 k-mesh) on 16 vCPUs (AMD EPYC), summing to 23 min.", "r²SCAN single point (24 atoms, 32 k-points): 16 s on 4 vCPUs (AMD EPYC).", "Together these used 8.5 vCPU-hours.", "Its runs, timed or not, include those on the perfect crystal."]}}